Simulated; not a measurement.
{"formula": "Tl2Mn2VSe4", "space_group": "C2/m", "property": "refractive index and optical absorption", "method": {"name": "r²SCAN by independent particles, moved to HSE06's gap, without excitons, local fields, phonons or spin–orbit coupling", "program": "dft", "known_error": "We have no test on magnets, and in our tests on 54 other crystals with direct gaps over 1.2 eV, it missed the refractive index measured below the gap by 3% on average."}, "notes": ["In a magnet one shift for all transitions is crude, and those within an ion's own shell, which colour many such crystals, are missing. If p, d or f levels of Tl form a band edge, spin–orbit coupling mixes them, which can brighten a weak or forbidden transition, though not one that parity forbids, and can shrink the spread between polarisations.", "HSE06 can open a false gap in a magnetic chalcogenide, pnictide or intermetallic compound of V, Cr, Fe, Co or Ni that is really a metal, or make a real gap far too wide: in one of our tests three times the measured one.", "The onsets share the error of HSE06's gap. In our tests on 44 magnetic insulators of 3d metals, HSE06 missed the measured gap, mostly an edge of absorption, by 0.7 eV on average, and was usually too wide.", "The remaining notes are on the crystal's structure and ground state.", "With spin–orbit coupling a gap in r²SCAN is usually too narrow, so it needn't be nearer the real one than the gap without.", "r²SCAN can choose the wrong magnetic order, or give one to a crystal that really has none."], "caution": "Some of these results are doubtful; see the notes after them.", "structure": {"cell": {"a": 14.696, "b": 4.008, "c": 7.805, "beta": 107.26}, "sites": [["Tl", "4i", 0.1251, 0, 0.5447], ["Mn", "4i", 0.3289, 0, 0.0295], ["V", "2a", 0, 0, 0], ["Se", "4i", 0.1949, 0, 0.174], ["Se", "4i", 0.4914, 0, 0.2284]], "relaxed_in": "r²SCAN", "starting_structure": "a calculated one from the Alexandria database"}, "values": {"refractive_index_at_long_wavelengths": 2.79, "electronic_permittivity": 7.79, "refractive_index_at_589_nm": 3.12, "refractive_index_at_589_nm_by_polarisation": {"along b": 3.1, "at 10° from c": 3.13, "at 27° from a": 3.15}, "birefringence_at_long_wavelengths": 0.056, "birefringence_at_589_nm": 0.051, "abbe_number": null, "onset_of_direct_absorption_at_1_per_μm_eV": 2.27, "onset_above_band_gap_eV": 0.56, "onset_of_direct_absorption_at_10_per_μm_eV": 2.72, "direct_absorption_at_589_nm_per_μm": 0, "efficiency_of_an_ideal_solar_cell_0.5_μm_thick_by_direct_absorption_percent": 11.8}, "ground_state": {"method": "r²SCAN", "program": "dft", "energy_above_hull_meV_per_atom": 16, "magnetic_order": "antiferromagnetic"}, "notes_on_the_results": {"notes": ["Every transition is moved up by 1.04 eV, which makes the least direct gap 2.22 eV, as in HSE06. The band gap in HSE06 is 1.71 eV, and without phonons nothing is absorbed between the two.", "The transition across r²SCAN's least direct gap is forbidden or nearly so: its Kane energy 2|p|²/m is under 0.01 eV. The first transition at that point whose mean Kane energy is 1 eV or more lies 1.41 eV higher.", "Some polarisation reaches 1 per μm at 2.24 eV, and at 2.48 eV all of them do, a spread of 0.24 eV. The first polarisation lies along b and the last perpendicular to the bc plane, 90° apart.", "Up to 9 eV, the mean ε₂, smoothed by 0.1 eV, has a peak of 11 at 5.1 eV.", "The mean index rises by 0.3790 from 656 to 486 nm, for an Abbe number of 5.6, which doesn't count, since the crystal absorbs at or near those wavelengths.", "Sunlight (AM1.5G) offers 22.3 mA/cm² above the band gap of 1.71 eV, of which a film 500 nm thick on a mirror, with no reflection at its front, absorbs 9.3 by direct transitions. With only the radiative loss of a perfect absorber with that gap, a film's efficiency would be 11.8%. With so indirect a gap a real film also absorbs with a phonon's help, as silicon does, and could be far more efficient.", "Spin–orbit coupling, which is left out, narrows the band gap by an estimated 0.17 eV, and may move the onsets by as much. The absorption at 589 nm could then be much stronger.", "The remaining notes are on the crystal's structure and ground state.", "The ground state's band edges weren't searched for again with spin–orbit coupling, so its gap with that may be too wide.", "Without a U, the gap in r²SCAN of a compound with moments on an open d shell can be several times too narrow."]}, "run_times": {"this_property": ["HSE06 single point with band energies (18 atoms, 24 k-points, bands at 4 k-points, spin-polarised): 68 s on 16 vCPUs (AMD EPYC).", "r²SCAN single point with independent-particle optics (18 atoms, 100 k-points, 244 bands, k·p interpolation between the k-points, spin-polarised): 2.7 min on 16 vCPUs (Intel Xeon).", "r²SCAN single point with independent-particle optics (18 atoms, 100 k-points, 1 k-point for the optics, 57 empty bands, spin-polarised): 44 s on 16 vCPUs (Intel Xeon).", "Together these used 73 vCPU-minutes."]}}